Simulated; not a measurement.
{"series": "Permittivity and gap: perovskite SrTiO₃ with n times 1 Na for Sr and 1 Nb for Ti, with its cations in a quasi-random order, stress-free", "what_changes": "the share", "about": "These values are gathered from the members' own records, and the series may have further members that aren't given here. A pair of members is compared in the methods that have both. The methods disagree on it if two put it in opposite orders, each by more than any stated margin, and it's otherwise too close to tell if one is within that margin. Signs are counted likewise. A percentage is null where the mean size is within the margin. Agreement between methods doesn't show that they're right.", "quantities": [{"quantity": "1000 over the mean static permittivity", "methods_and_checks": [{"for": ["n = 0"], "about": "DFT in VASP at 0 K, in small ordered cells, from structures that the learned potential PET-MAD proposed. Each functional has its own relaxations. A ferroelectric cell's permittivity is that of one frozen domain. So a dopant or strain that makes it more polar can lower it here, and yet raise it at room temperature, by bringing the Curie point nearer. No such permittivity has a check against measurements. Of the checks against measurements that bear on such cells, r²SCAN+rVV10 passed 2 and missed 2, as the members' records say. Undoped SrTiO₃ is slightly ferroelectric here in r²SCAN+rVV10 and PBEsol, but not in the LDA, so a change that undoes this can raise its permittivity. The real crystal isn't polar even when cold, because of its ions' quantum motion, which is left out here."}, {"for": ["n = 1 in 8 formula units, Sr₇NaTi₇NbO₂₄", "n = 2 in 8 formula units, Sr₆Na₂Ti₆Nb₂O₂₄", "n = 4 in 8 formula units, Sr₄Na₄Ti₄Nb₄O₂₄"], "about": "DFT in VASP at 0 K, in small ordered cells, from structures that the learned potential PET-MAD proposed. Each functional has its own relaxations. A ferroelectric cell's permittivity is that of one frozen domain. So a dopant or strain that makes it more polar can lower it here, and yet raise it at room temperature, by bringing the Curie point nearer. No such permittivity has a check against measurements. Of the checks against measurements that bear on such cells, r²SCAN+rVV10 passed 2 and missed 3, as the members' records say. It missed the check of changes with doping and alloying. A doped cell is one arrangement in one shape of cell, either of which can decide the sign of a change. Undoped SrTiO₃ is slightly ferroelectric here in r²SCAN+rVV10 and PBEsol, but not in the LDA, so a change that undoes this can raise its permittivity. The real crystal isn't polar even when cold, because of its ions' quantum motion, which is left out here."}], "members": [{"member": "n = 0", "note": "By formal charges, its ions' shifts give a polarisation in µC/cm² of 8.6 in r²SCAN+rVV10, 13.5 in PBEsol and 0 in the LDA. Its own record lists a doubt.", "r²SCAN+rVV10": 1.5, "PBEsol": 3.1, "LDA": 1.5}, {"member": "n = 1 in 8 formula units, Sr₇NaTi₇NbO₂₄", "note": "By formal charges, its ions' shifts give a polarisation in µC/cm² of 14.3 in r²SCAN+rVV10, 15.9 in PBEsol and 11.4 in the LDA. Its own record lists a doubt.", "r²SCAN+rVV10": 7.0, "PBEsol": 7.3, "LDA": 5.6}, {"member": "n = 2 in 8 formula units, Sr₆Na₂Ti₆Nb₂O₂₄", "note": "As the cell repeats, its added Na and Nb atoms form endless rows of sites under 4 Å apart. By formal charges, its ions' shifts give a polarisation in µC/cm² of 15.5 in r²SCAN+rVV10, 16.6 in PBEsol and 12.7 in the LDA. Its own record lists a doubt.", "r²SCAN+rVV10": 5.5, "PBEsol": 5.7, "LDA": 6.0}, {"member": "n = 4 in 8 formula units, Sr₄Na₄Ti₄Nb₄O₂₄", "note": "As the cell repeats, its added Na and Nb atoms form an endless network of sites under 4 Å apart. Its own record lists a doubt."}]}, {"quantity": "the permittivity between fields of ±1 MV/cm along the most polarisable axis", "methods_and_checks": [{"for": ["n = 0"], "about": "DFT in VASP at 0 K, in small ordered cells, from structures that the learned potential PET-MAD proposed. Each functional has its own relaxations. Of the checks against measurements that bear on such cells, r²SCAN+rVV10 passed none and missed 1, as the members' records say."}, {"for": ["n = 1 in 8 formula units, Sr₇NaTi₇NbO₂₄", "n = 2 in 8 formula units, Sr₆Na₂Ti₆Nb₂O₂₄", "n = 4 in 8 formula units, Sr₄Na₄Ti₄Nb₄O₂₄"], "about": "DFT in VASP at 0 K, in small ordered cells, from structures that the learned potential PET-MAD proposed. Each functional has its own relaxations. Of the checks against measurements that bear on such cells, r²SCAN+rVV10 passed none and missed 1, as the members' records say. A doped cell is one arrangement in one shape of cell, either of which can decide the sign of a change."}], "members": [{"member": "n = 0", "note": "The field switches it in r²SCAN+rVV10 and PBEsol. Its own record lists a doubt.", "r²SCAN+rVV10": 239.0, "PBEsol": 267.0, "LDA": 195.0}, {"member": "n = 1 in 8 formula units, Sr₇NaTi₇NbO₂₄", "note": "The field switches it in every functional. Its own record lists a doubt.", "r²SCAN+rVV10": 228.0, "PBEsol": 244.0, "LDA": 212.0}, {"member": "n = 2 in 8 formula units, Sr₆Na₂Ti₆Nb₂O₂₄", "note": "As the cell repeats, its added Na and Nb atoms form endless rows of sites under 4 Å apart. The field switches it in every functional. Its own record lists a doubt.", "r²SCAN+rVV10": 229.0, "PBEsol": 240.0, "LDA": 228.0}, {"member": "n = 4 in 8 formula units, Sr₄Na₄Ti₄Nb₄O₂₄", "note": "As the cell repeats, its added Na and Nb atoms form an endless network of sites under 4 Å apart. Its own record lists a doubt."}]}, {"quantity": "the gap, in eV", "methods_and_checks": [{"for": ["n = 0"], "about": "DFT in VASP at 0 K, in small ordered cells, from structures that the learned potential PET-MAD proposed. Each functional has its own relaxations, but for the hybrids and any G₀W₀, which are on the r²SCAN+rVV10 structures. Of the checks against measurements that bear on such cells, HSE06 passed 1 and missed none, as the members' records say."}, {"for": ["n = 1 in 8 formula units, Sr₇NaTi₇NbO₂₄", "n = 2 in 8 formula units, Sr₆Na₂Ti₆Nb₂O₂₄", "n = 4 in 8 formula units, Sr₄Na₄Ti₄Nb₄O₂₄"], "about": "DFT in VASP at 0 K, in small ordered cells, from structures that the learned potential PET-MAD proposed. Each functional has its own relaxations, but for the hybrids and any G₀W₀, which are on the r²SCAN+rVV10 structures. Of the checks against measurements that bear on such cells, HSE06 passed 1 and missed none, as the members' records say. A doped cell is one arrangement in one shape of cell, either of which can decide the sign of a change."}], "members": [{"member": "n = 0", "note": "Its own record lists a doubt.", "r²SCAN+rVV10": 2.38, "PBEsol": 2.12, "LDA": 1.98, "HSE06": 3.49, "dielectric-dependent hybrid": 3.42}, {"member": "n = 1 in 8 formula units, Sr₇NaTi₇NbO₂₄", "note": "Its own record lists a doubt.", "r²SCAN+rVV10": 2.34, "PBEsol": 1.98, "LDA": 1.91, "HSE06": 3.42, "dielectric-dependent hybrid": 3.42}, {"member": "n = 2 in 8 formula units, Sr₆Na₂Ti₆Nb₂O₂₄", "note": "As the cell repeats, its added Na and Nb atoms form endless rows of sites under 4 Å apart. Its own record lists a doubt.", "r²SCAN+rVV10": 2.41, "PBEsol": 2.05, "LDA": 1.99, "HSE06": 3.45, "dielectric-dependent hybrid": 3.49}, {"member": "n = 4 in 8 formula units, Sr₄Na₄Ti₄Nb₄O₂₄", "note": "As the cell repeats, its added Na and Nb atoms form an endless network of sites under 4 Å apart. Its own record lists a doubt.", "r²SCAN+rVV10": 2.32, "PBEsol": 1.93, "LDA": 1.89, "HSE06": 3.33, "dielectric-dependent hybrid": 3.43}], "agreement": {"margin": 0.02, "all methods": {"on_each_member's_sign": {"agree": 4, "disagree": 0}, "on_each_pair's_order": {"agree": 2, "disagree": 1, "too_close_to_tell": 3}}, "PBEsol against r²SCAN+rVV10": {"on_each_member's_sign": {"agree": 4, "disagree": 0}, "on_each_pair's_order": {"agree": 4, "disagree": 1, "too_close_to_tell": 1}, "mean_difference": -0.342, "mean_absolute_difference_as_percent_of_the_mean_size": 14.5, "mean_absolute_difference_in_changes_between_members_as_percent_of_their_mean_size": 125.8}, "LDA against r²SCAN+rVV10": {"on_each_member's_sign": {"agree": 4, "disagree": 0}, "on_each_pair's_order": {"agree": 4, "disagree": 0, "too_close_to_tell": 2}, "mean_difference": -0.42, "mean_absolute_difference_as_percent_of_the_mean_size": 17.8, "mean_absolute_difference_in_changes_between_members_as_percent_of_their_mean_size": 32.3}, "HSE06 against r²SCAN+rVV10": {"on_each_member's_sign": {"agree": 4, "disagree": 0}, "on_each_pair's_order": {"agree": 4, "disagree": 1, "too_close_to_tell": 1}, "mean_difference": 1.06, "mean_absolute_difference_as_percent_of_the_mean_size": 44.9, "mean_absolute_difference_in_changes_between_members_as_percent_of_their_mean_size": 109.7}, "dielectric-dependent hybrid against r²SCAN+rVV10": {"on_each_member's_sign": {"agree": 4, "disagree": 0}, "on_each_pair's_order": {"agree": 3, "disagree": 0, "too_close_to_tell": 3}, "mean_difference": 1.08, "mean_absolute_difference_as_percent_of_the_mean_size": 45.6, "mean_absolute_difference_in_changes_between_members_as_percent_of_their_mean_size": 67.7}}}]}